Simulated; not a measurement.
{"formula": "ScTiIrO6", "space_group": "P-31c", "property": "orbital make-up of the electronic states", "method": {"name": "r²SCAN, with Löwdin's projections of the states", "program": "our DFT code", "known_error": "In our tests on 61 crystals, our DFT code and VASP agreed within 0.05 eV on a centre and 1 point on a share nine times in ten, but another choice of orbitals often changes a share by 10 to 60% of itself, and typically moves a centre by 0.1 eV, or by 0.3 for an early metal's d and 0.7 for a metal's p."}, "notes": ["Our DFT code projects the states on free atoms' orbitals, made orthogonal by Löwdin's method, and our own script averages over energy, so counts and shares are approximate.", "A shell's centre is the mean energy of the middle 80% of its filled states, over all its element's atoms, and its marks are the means around their 10% and 90% points. Its count includes its share of the bonds, so a formally empty shell has one too.", "What a shell has below the lowest energy that is counted, as in the 2s bands of N, O and F, is left out, so its count can be short.", "Energies are from the valence-band top, and states are counted down to −12 eV. A shell may have gaps between its marks, so its centre is a mean and needn't be a level. Weight in a distant band can pull a mark far out, and the centre too.", "The shares of the highest filled and the lowest empty state are means over any states that are degenerate with them. Those within 0.3 eV can differ, since a flatter band nearby can outweigh that state.", "The rest of the states lies in shells that aren't named, such as most elements' outer s, or in no orbital, as between the atoms. Most metals' empty p shells aren't projected on, so their neighbours' counts and shares take in part of that weight.", "The d shell of Sc is wide enough to take in part of the neighbours' states, so its weight in the filled states can be too high.", "These states are calculated without spin–orbit coupling, which would split Ir 5d, and could mix or swap the make-up of the band edges.", "The remaining notes are on the crystal's structure and ground state.", "The magnetic orders were compared without spin–orbit coupling, which is strong on Ir, and can change which is lowest.", "r²SCAN can choose the wrong magnetic order, or give one to a crystal that really has none."], "caution": "The crystal's structure or ground state is in some doubt; see the notes after the results.", "values": {"filled_shells": {"Sc 3d": {"electrons_per_atom": 1.1, "centre_eV": -4.23, "lower_mark_eV": -6.7, "upper_mark_eV": -1.4}, "Ti 3d": {"electrons_per_atom": 1.9, "centre_eV": -4.62, "lower_mark_eV": -6.7, "upper_mark_eV": -2.0}, "Ir 5d": {"electrons_per_atom": 6.4, "centre_eV": -4.5, "lower_mark_eV": -7.0, "upper_mark_eV": -0.4}, "O 2p": {"electrons_per_atom": 4.9, "centre_eV": -3.97, "lower_mark_eV": -6.6, "upper_mark_eV": -1.7}}, "shares_within_0.3_eV_of_the_valence_band_top_percent": {"Ir 5d": 57, "O 2p": 33, "Ti 3d": 5, "Sc 3d": 3, "the rest": 2}, "shares_within_0.3_eV_of_the_conduction_band_bottom_percent": {"Ir 5d": 49, "O 2p": 44, "Ti 3d": 3, "Sc 3d": 3, "the rest": 2}, "shares_of_the_highest_filled_state_percent": {"Ir 5d": 56, "O 2p": 36, "Sc 3d": 3, "Ti 3d": 2, "the rest": 3}, "shares_of_the_lowest_empty_state_percent": {"Ir 5d": 53, "O 2p": 36, "Ti 3d": 6, "Sc 3d": 5, "the rest": 1}}, "structure": {"cell": {"a": 5.027, "c": 9.184}, "sites": [["Sc", "2b", 0, 0, 0], ["Ti", "2c", "1/3", "2/3", 0.25], ["Ir", "2d", "2/3", "1/3", 0.25], ["O", "12i", 0.0004, 0.3446, 0.1343]], "relaxed_in": "r²SCAN", "starting_structure": "a calculated one from the Alexandria database"}, "ground_state": {"method": "r²SCAN", "program": "our DFT code", "energy_above_hull_meV_per_atom": 74, "magnetic_order": "antiferromagnetic", "kind_of_order_is_decided_in_this_method": false}, "notes_on_the_results": {"notes": ["The remaining notes are on the crystal's structure and ground state.", "The magnetic order is undecided, since the lowest states are too close to rank with confidence.", "The Ir ions lie on a symmetry axis and, by a rough count from the net moment, may have their d level partly filled, and no run started from a Jahn–Teller distortion that alternates from ion to ion. So r²SCAN could have missed a gap that needs such a distortion, or an order of the orbitals or charges.", "Without a U, the gap in r²SCAN of a compound with moments on an open d shell can be several times too narrow.", "By the formula's charges, its Ir has four 5d electrons, and in an octahedron spin–orbit coupling usually leaves such an ion with no moment (J = 0). So the real crystal may well have no moments on Ir, and no order of them. In our tests K₂OsBr₆ and Ba₂YIrO₆ kept their moments even with the coupling, though both are really non-magnetic (Warzanowski et al., doi:10.1103/PhysRevB.108.125120, 2023; and Hammerath et al., arXiv:1707.06027, 2017)."]}, "run_times": {"this_property": ["Our DFT code, r²SCAN single point with density of states (18 atoms, 256 k-points, 1,014-point k-mesh for the density of states, spin-polarised): 63 s on 16 vCPUs (AMD EPYC)."]}}